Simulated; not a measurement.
{"formula": "Y3NbO7", "space_group": "P-1", "property": "refractive index and optical absorption", "method": {"name": "r²SCAN by independent particles, moved to HSE06's gap, without excitons, local fields, phonons or spin–orbit coupling", "program": "dft", "known_error": "In our tests on 54 crystals with direct gaps over 1.2 eV, it missed the refractive index measured below the gap by 3% on average, while Abbe numbers were about a quarter too high, and absorption near the edge was often only half the measured."}, "notes": ["The onsets share the error of HSE06's gap. In our tests on 35 oxides of early transition metals to which it gave over 4 eV, HSE06's gap was always wider than the measured one, mostly an edge of absorption, by 1.0 eV on average.", "The remaining notes are on the crystal's structure and ground state.", "In a wide-gap oxide of Ti, V, Nb, Ta, Mo or W, the gap in r²SCAN is typically 0 to 15% below the measured edge of absorption, by our tests."], "values": {"refractive_index_at_long_wavelengths": 2.04, "electronic_permittivity": 4.17, "refractive_index_at_589_nm": 2.09, "refractive_index_at_589_nm_by_polarisation": {"at 34° from c": 2.06, "at 45° from a": 2.07, "at 29° from b": 2.12}, "birefringence_at_long_wavelengths": 0.058, "birefringence_at_589_nm": 0.064, "abbe_number": 32, "onset_of_direct_absorption_at_1_per_μm_eV": 4.78, "onset_above_band_gap_eV": 0.32, "onset_of_direct_absorption_at_10_per_μm_eV": 5.1, "direct_absorption_at_589_nm_per_μm": 0, "efficiency_of_an_ideal_solar_cell_0.5_μm_thick_by_direct_absorption_percent": 0.0}, "structure": {"cell": {"a": 6.329, "b": 6.445, "c": 7.541, "alpha": 73.21, "beta": 89.73, "gamma": 82.4}, "sites": [["Y", "2i", 0.2638, 0.4579, 0.3911], ["Y", "2i", 0.2634, 0.4631, 0.8838], ["Y", "2i", 0.4547, 0.993, 0.25], ["Nb", "1a", 0, 0, 0], ["Nb", "1b", 0, 0, 0.5], ["O", "2i", 0.0746, 0.6672, 0.6054], ["O", "2i", 0.0785, 0.6774, 0.0528], ["O", "2i", 0.0879, 0.9572, 0.2618], ["O", "2i", 0.2904, 0.0684, 0.5175], ["O", "2i", 0.2914, 0.071, 0.9492], ["O", "2i", 0.4426, 0.3476, 0.1649], ["O", "2i", 0.4602, 0.3609, 0.6594]], "relaxed_in": "r²SCAN", "starting_structure": "a guess, made by putting other elements into another crystal's structure, and relaxing or resizing it with learned potentials"}, "ground_state": {"method": "r²SCAN", "program": "dft", "energy_above_hull_meV_per_atom": 7, "magnetic_order": "none"}, "notes_on_the_results": {"notes": ["Every transition is moved up by 1.06 eV, which makes the least direct gap 4.48 eV, as in HSE06. The band gap in HSE06 is 4.46 eV, and without phonons nothing is absorbed between the two.", "The transition across r²SCAN's least direct gap, at Γ, is forbidden or nearly so: its Kane energy 2|p|²/m is under 0.01 eV. The first transition at that point whose mean Kane energy is 1 eV or more lies 1.76 eV higher.", "Some polarisation reaches 1 per μm at 4.68 eV, and at 4.94 eV all of them do, a spread of 0.26 eV.", "Up to 11 eV, the mean ε₂, smoothed, has a peak of 4.1 at 6.0 eV."]}, "run_times": {"this_property": ["HSE06 single point with band energies (22 atoms, 18 k-points, bands at 3 k-points): 49 s on 16 vCPUs (AMD EPYC).", "r²SCAN single point with independent-particle optics, 2 runs (22 atoms, 72 k-points): 18 s (1 k-point for the optics, 75 empty bands) and 3.6 min (104 empty bands) on 16 vCPUs.", "Together these used 75 vCPU-minutes."]}}